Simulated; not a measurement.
{"property": "core-level binding energies and their shifts (XPS)", "surface": "amorphous SiO₂ with 4.1 OH per nm²", "species": "NEt3 (triethylamine), after a reaction on the surface. It has become C6H16N (with H from the slab, with no bond to the surface). Within the slab 1 O–H bond opened.", "structure_from": "r²SCAN+rVV10 in our DFT code relaxed it, after a search with a learned potential. That search was for the whole adsorbate and met this product on the way, so other products may lie lower, and the barrier to it wasn't calculated. In that functional it lies at -1.52 eV from the clean slab and the free adsorbate.", "series": ["Core levels of the products of the adsorption of NEt3 on the metals, nitrides and oxides that meet in selective deposition, changing the surface", "Core levels of the products of the adsorption of NEt3 on amorphous SiO₂, changing how the surface is ended"], "slab": "The slab was cut from a glass that the learned potential PET-MAD-S 1.6 quenched from the melt, and that r²SCAN+rVV10 relaxed to zero stress. Its lower part is held, and the cut bonds there are capped with H or OH. That potential chose which silanols to condense, and annealed the top, and r²SCAN+rVV10 then chose among several forms. Here its cell has 60 O, 29 Si, 27 H, 6 C and N in all, on 1.45 nm², which makes 0.69 of the added species per nm². This is one patch of 1.5 nm² of one glass, whose sites differ from each other and from other patches'. It has strained small rings, and hollows about 5 Å deep. The clean face is metastable, as a rearranged form of a slab of 101 atoms lies about 1.6 eV lower in r²SCAN+rVV10.", "definition": "A binding energy is the energy that takes one electron out of that atom's core shell, with the other electrons relaxed and the nuclei held, as in the main line of an X-ray photoelectron spectrum (XPS). It counts from the clean face's vacuum level, with the substrate's own lines held where they are on the clean face, as spectra are aligned in practice. A measured spectrum counts from the sample's Fermi level, and so lies several eV lower, so it's the distances between the lines here, the substrate's included, that compare with one. A shift is this line less the other, so that a positive one is a higher binding energy. Its initial-state part is the change in the depth of the shell's Kohn–Sham level without a hole, and its final-state part is the rest, which is negative where the hole is better screened. Satellites, multiplets and vibrations are left out.", "method": "Plane-wave PAW DFT in VASP 6.6.1, in r²SCAN, HSE06 and PBEsol, all on that one structure, with a cutoff of 450 eV, real-space projectors, Gaussian smearing of 0.05 eV, the Γ point, and the Coulomb kernel cut off across the vacuum. The PAW files are O, Si_GW, H, C and N_GW. Each energy is the difference of two self-consistent total energies, with and without the hole (ΔSCF). The hole is spherical and has no spin, and the rest of the core is frozen. The runs have no spin. The electron leaves the slab. Our own classical correction turns the thin slab, with a hole in every cell, into a thick solid with one hole. It treats the hole as a charge in a layered dielectric (after Komsa and Pasquarello, Phys. Rev. Lett. 110, 095505, 2013), whose permittivity is the slab's own answer to a field in r²SCAN. With a hole the bands' fillings are held, with few or no empty bands, so VASP's warnings of too few bands and of their order are expected. The energy is minimised until a step gains under 3 meV, or for at most 16 steps (twice, if those still gain over 30), in PBEsol from the ground state's orbitals, and then in each other functional from the last one's. That aims at the state which grows out of the ground state, though where the hole pulls an empty level down, electrons can drift into it. Charges are Bader's, from critic2, and count the hole's own. They're only a rough guide to a shift, since a hole makes its atom's basin swell, and the border between two atoms of one element moves easily. So a species' gain of Bader electrons overstates what the hole draws from the slab, most of all where its atom is bonded to the surface. A bond here is a distance within about 0.4 Å of the sum of two covalent radii.", "scale": "The calculation gives only differences, so each functional is made to match one measured line of each element, which no shift depends on: N 1s at 405.52 eV in NH3 gas (as given by Jana and Herbert, 2023); C 1s at 290.84 eV in CH4 gas (as given by Wang and Chong, 2025); O 1s at 539.9 eV in H2O gas (as given by Ozaki et al., 2016); Si 2p3/2 at 107.1 eV in SiH4 gas (our estimate from the 107.3 eV that Ozaki et al., 2016 give for Si 2p, which we take for the doublet's centre).", "known_errors": "Our lab check was on OH, water and small molecules on oxides, half of them on TiO₂. r²SCAN missed 14 measured shifts between two lines of one element in one sample by 0.30 eV on average, or 11% of their mean size (HSE06 by 0.31 eV and PBEsol by 0.29 eV), and by 1.1 at most, and had the right sign in 14 of the 14 of 0.2 eV or more. It missed 4 distances between lines of unlike elements by 0.34 eV on average, or 0.16% (HSE06 by 0.26 eV and PBEsol by 0.53 eV), and by 0.5 at most. That met our own marks. It had no case like this one, with such a species on this sort of substrate, so these values' errors may be larger. On the molecules by which we chose the PAW files, r²SCAN's shifts differed on average from those of all-electron PySCF, whose whole core relaxes, by 0.04 eV for N (1%; 8 molecules; 0.02 eV in the final-state part alone), 0.05 eV for C (1%; 10 molecules; 0.03 eV in the final-state part alone), 0.03 eV for O (2%; 8 molecules; 0.05 eV in the final-state part alone) and 0.18 eV for Si (7%; 6 molecules; 0.11 eV in the final-state part alone). In tests on a few insulators and semiconductors, a line moved by 0.03 eV on average and 0.16 at most with the holes twice as far apart, at the same coverage (21 holes, in PBEsol); by 0.03 eV on average and 0.10 at most with a thicker slab (9 holes, in PBEsol); by 0.01 eV on average and 0.08 at most with a finer k-mesh (15 holes, in PBEsol); by 0.03 eV on average and 0.13 at most with a cutoff of 600 eV and exact projectors (9 holes, in r²SCAN). Between our thin slabs of one compound, the distance of the substrate's own lines from each other varies by up to about 0.4 eV (0.7 in SrTiO₃). No shift of a surface species from a free molecule was checked against measurements, and such a one also has the error of the face's vacuum level. The lines are for this coverage, and include the field of the species in the other cells. In three PBEsol tests outside metals, a quarter of the coverage moved a line by 0.14 to 0.37 eV, or 14 to 27% of the species' change to the vacuum level. A line also depends on its structure: bonds 0.02 Å shorter moved one molecule's Hf 4f by 0.22 eV.", "substrate": {"about": "Its own lines are of a hole on one atom near the clean slab's middle, which is only 5 Å under its outermost atoms, moved by their initial-state shifts to the mean of that element's atoms there.", "binding_energy_eV": {"Si 2p3/2": {"r²SCAN": 108.86, "HSE06": 108.91, "PBEsol": 108.59}, "O 1s": {"r²SCAN": 538.2, "HSE06": 538.17, "PBEsol": 538.16}}, "standard_deviation_of_those_atoms'_levels_in_r²SCAN_eV": {"Si": 0.18, "O": 0.16}, "electronic_permittivity_in_the_slab's_middle_in_r²SCAN": 2.3, "change_of_the_vacuum_level_from_the_clean_face's_in_r²SCAN_eV": -0.56}, "lines": [{"line": "N 1s", "atom": "N1", "which_is": "N in C6H16N (which has no bond to the surface), bonded to H and 3 C", "atoms_like_it_with_itself": 1, "bond_lengths_ang": {"H": [1.08], "C": [1.5, 1.5, 1.5]}, "hydrogen_bonds": ["donated to O, 1.58 Å from the H"], "height_over_the_clean_face's_outermost_heavy_atom_ang": 0.1, "binding_energy_eV": {"r²SCAN": 406.91, "HSE06": 407.07, "PBEsol": 406.97}, "shifts": [{"from": "free NEt3's N bonded to 3 C", "eV": {"r²SCAN": 2.74, "HSE06": 2.83, "PBEsol": 2.63}, "initial-state_part_in_r²SCAN_eV": 3.49, "final-state_part_in_r²SCAN_eV": -0.75}], "in_r²SCAN": {"bader_charge_without_and_with_the_hole_e": [-1.14, -1.17], "species'_gain_of_bader_electrons_with_the_hole": 0.11, "correction_for_the_hole's_images_already_included_eV": 2.35}}, {"line": "C 1s", "atom": "C2", "which_is": "C in C6H16N (which has no bond to the surface), bonded to 2 H, N and C", "atoms_like_it_with_itself": 3, "bond_lengths_ang": {"H": [1.09, 1.09], "N": [1.5], "C": [1.51]}, "height_over_the_clean_face's_outermost_heavy_atom_ang": -1.3, "binding_energy_eV": {"r²SCAN": 291.79, "HSE06": 291.86, "PBEsol": 291.74}, "shifts": [{"from": "free NEt3's C bonded to 2 H, N and C", "eV": {"r²SCAN": 0.75, "HSE06": 0.78, "PBEsol": 0.64}, "initial-state_part_in_r²SCAN_eV": 1.53, "final-state_part_in_r²SCAN_eV": -0.78}], "in_r²SCAN": {"bader_charge_without_and_with_the_hole_e": [0.27, -0.8], "species'_gain_of_bader_electrons_with_the_hole": 0.07, "range_of_the_like_atoms'_initial-state_shifts_from_this_one_eV": [-0.06, 0.2], "correction_for_the_hole's_images_already_included_eV": 2.26}}, {"line": "C 1s", "atom": "C3", "which_is": "C in C6H16N (which has no bond to the surface), bonded to 3 H and C", "atoms_like_it_with_itself": 3, "bond_lengths_ang": {"H": [1.09, 1.09, 1.09], "C": [1.51]}, "height_over_the_clean_face's_outermost_heavy_atom_ang": 0.7, "binding_energy_eV": {"r²SCAN": 290.85, "HSE06": 290.87, "PBEsol": 290.82}, "shifts": [{"from": "free NEt3's C bonded to 3 H and C", "eV": {"r²SCAN": 0.49, "HSE06": 0.5, "PBEsol": 0.42}, "initial-state_part_in_r²SCAN_eV": 1.09, "final-state_part_in_r²SCAN_eV": -0.6}], "in_r²SCAN": {"bader_charge_without_and_with_the_hole_e": [0.0, -1.12], "species'_gain_of_bader_electrons_with_the_hole": 0.06, "range_of_the_like_atoms'_initial-state_shifts_from_this_one_eV": [-0.24, 0.08], "correction_for_the_hole's_images_already_included_eV": 2.42}}, {"line": "O 1s", "atom": "O4", "which_is": "surface O bonded to Si", "atoms_like_it_with_itself": 1, "bond_lengths_ang": {"Si": [1.57]}, "hydrogen_bonds": ["accepted from O, 1.46 Å from the H", "accepted from N, 1.58 Å from the H"], "height_over_the_clean_face's_outermost_heavy_atom_ang": -0.1, "binding_energy_eV": {"r²SCAN": 535.87, "HSE06": 535.82, "PBEsol": 536.01}, "shifts": [{"from": "the substrate's own line", "eV": {"r²SCAN": -2.34, "HSE06": -2.35, "PBEsol": -2.15}, "initial-state_part_in_r²SCAN_eV": -1.97, "final-state_part_in_r²SCAN_eV": -0.37}], "in_r²SCAN": {"bader_charge_without_and_with_the_hole_e": [-1.51, -0.84], "correction_for_the_hole's_images_already_included_eV": 2.28}}], "agreement_of_the_functionals": {"shifts_whose_sign_they_agree_on": 4, "shifts_whose_sign_they_disagree_on": 0, "their_mean_span": "0.15 eV, or 10% of the shifts' mean size"}, "clean_face's_top_atoms'_binding_energies_in_r²SCAN_eV": ["O bonded to H and Si, 0.0 Å deep: 537.80", "O bonded to H and Si, 0.4 Å deep: 538.92", "O bonded to 2 Si, 2.8 Å deep: 538.15"], "structure": {"about": "In Å, with z along the outward normal. The atoms with lines are numbered, and the rest of the species and the slab's nearest atoms follow.", "cell_ang": [[12.048, 0.0, 0.0], [-0.184, 12.041, 0.0], [0.0, 0.0, 23.0]], "atoms": ["N1 0.00 0.00 0.00", "C2 -0.56 -0.07 -1.39", "C3 -0.85 -2.30 0.60", "O4 2.49 -0.90 -0.25", "H 1.00 -0.41 -0.06", "C -0.80 -0.83 0.96", "C 0.10 0.91 -2.34", "C 0.17 1.40 0.51", "C -1.12 2.20 0.58", "H -1.39 -2.49 -0.33", "H -1.37 -2.83 1.40", "H 0.15 -2.72 0.50", "H -1.80 -0.40 0.99", "H -0.33 -0.69 1.93", "H -1.64 0.09 -1.33", "H -0.39 -1.09 -1.73", "H -0.20 1.94 -2.16", "H -0.21 0.67 -3.36", "H 1.18 0.84 -2.31", "H 0.89 1.89 -0.13", "H 0.63 1.30 1.50", "H -0.86 3.22 0.88", "H -1.83 1.81 1.31", "H -1.61 2.27 -0.39", "H 3.25 0.31 -0.52", "Si 2.71 -1.93 -1.42", "O 2.48 3.36 -0.93", "O 2.46 -1.13 -2.85", "O 1.60 -3.13 -1.39", "O 3.87 1.11 -0.73", "O 3.32 2.11 -3.17", "O -2.50 -8.74 -2.62", "O -2.95 0.68 -3.66", "O 4.12 -2.79 -1.42", "O -0.51 3.14 -4.73", "H 2.40 4.30 -1.18", "Si 3.64 2.44 -1.58", "O -0.24 -0.15 -6.32", "O 0.12 -5.22 -1.37", "O -1.70 -4.32 -3.04", "O -4.30 -8.20 -0.88", "O 1.77 4.08 -3.82", "Si -3.30 -7.47 -1.94", "Si 1.50 -4.63 -1.94", "O -2.68 -1.97 -4.09", "Si 0.33 4.50 -4.40", "O -2.16 -6.45 -1.43", "Si 2.99 -1.48 -4.33"]}, "run_times": ["the ground state of a slab in VASP, in PBEsol and then r²SCAN and then HSE06, with its answer to a field (123 atoms): 1,016 s on 16 vCPUs (AMD EPYC).", "a core hole of a slab in VASP, in PBEsol and then r²SCAN and then HSE06, 4 runs (123 atoms): 456 to 551 s each on 16 vCPUs (AMD EPYC)."]}